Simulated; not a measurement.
{"formula": "BaCr4S7", "space_group": "P2_1/c", "property": "lattice thermal conductivity", "of": {"temperature_K": 600}, "method": {"name": "the phonons' Boltzmann equation with three-phonon, four-phonon and isotope scattering but none by spins, and wave-like tunnelling between branches, on forces from r²SCAN", "program": "The DFT code, phono3py 4.13 and FourPhonon 1.3, with our own scripts for the force constants", "known_error": "In our test of r²SCAN near 300 K on 7 crystals with such strongly damped phonons, it was typically a factor of 1.4 from the measured value, and mostly too low. None of those was a metal or a magnet, or held hydrogen."}, "notes": ["The crystal is taken as perfectly ordered, and any mixing of its elements on one kind of site, as in a solid solution, would usually lower the conductivity, and greatly if their masses differ widely.", "The conductivity is a mean over directions, for the perfect lattice as it is at 0 K, whether or not that survives to this temperature.", "The force constants were fitted to the forces in 36 randomly displaced supercells, with Born charges found by perturbation theory with PBEsol+U, on the crystal as relaxed in that, with a U of 2.8 eV on Cr.", "The forces are those of the antiferromagnetic state that was calculated, at 0 K. Heat that the spins carry is left out, and so is their scattering of phonons. That scattering would lower the lattice's part, above all where the spins are disordered. In our test at 300 K, MnF₂, MnO and MnTe, and NiO and Fe₂O₃ with a U, came out at 0.7 to 1.4 times their measured conductivities, but Cr₂O₃ at 3.4 times.", "The strongest bonds set the cubic forces' share, which says little of a loosely held atom.", "The carriers' medians are weighted by the heat that each mode carries, and that of the free path needn't be the product of the other two. These medians follow whichever modes still carry the heat, so more scattering can raise them.", "Branches are counted from the lowest at each wavevector.", "The phonons' mesh has 105 wavevectors, and a listed mode's share of the heat is that of all its equivalent wavevectors together. The modes nearest Γ also stand for the longer waves that the mesh misses, so their shares, and those of the lowest frequencies, depend on the mesh. The four-phonon rates are sampled at random, so the lifetime and share of a mode that is scattered mostly that way can be far off.", "Tunnelling between branches is in the conductivity, and is left out of the shares of the heat and of the medians.", "An element's sites are numbered in the order in which the structure lists them.", "The heat capacity and the diffusivity too are the vibrations' alone.", "Wavevectors q are in the reciprocal axes of the conventional cell.", "The remaining notes are on the crystal's structure and ground state.", "r²SCAN can choose the wrong magnetic order, or give one to a crystal that really has none."], "caution": "Some of these results are doubtful; see the notes after them.", "structure": {"cell": {"a": 6.79, "b": 22.885, "c": 5.943, "beta": 89.97}, "sites": [["Ba", "4e", 0.1281, 0.1721, 0.1068], ["Cr", "4e", 0.1279, 0.5005, 0.2317], ["Cr", "4e", 0.3688, 0.7494, 0.1184], ["Cr", "4e", 0.3706, 0.6274, 0.7412], ["Cr", "4e", 0.3751, 0.0076, 0.2558], ["S", "4e", 0.1196, 0.062, 0.4168], ["S", "4e", 0.1279, 0.5555, 0.5866], ["S", "4e", 0.1365, 0.7005, 0.865], ["S", "4e", 0.3725, 0.5605, 0.0606], ["S", "4e", 0.3684, 0.6695, 0.3787], ["S", "4e", 0.3792, 0.0596, 0.9047], ["S", "4e", 0.3987, 0.2009, 0.6353]], "relaxed_in": "r²SCAN", "starting_structure": "a calculated one from the Materials Project"}, "values": {"conductivity_W_per_m_K": 0.87, "conductivity_by_axis_W_per_m_K": {"a": 0.73, "b": 0.77, "c": 1.1}, "isotopically_pure_conductivity_W_per_m_K": 0.88, "conductivity_in_100_nm_grains_W_per_m_K": 0.82, "conductivity_by_axis_within_one_100_nm_grain_W_per_m_K": {"a": 0.72, "b": 0.68, "c": 1.1}, "frequency_below_which_heat_is_carried_in_100_nm_grains_cm-1": {"50%": 84, "90%": 212}, "percent_of_heat_by_the_lowest_three_branches_in_100_nm_grains": 25, "lattice_thermal_diffusivity_mm2_per_s": 0.42, "isochoric_heat_capacity_MJ_per_m3_K": 2.09, "heat_carriers": {"median_free_path_nm": 2.4, "median_speed_km_per_s": 1.8, "median_lifetime_ps": 1.5, "percent_of_heat_capacity_that_carries_half_the_heat": 1.9}, "frequency_below_which_heat_is_carried_cm-1": {"50%": 69, "90%": 204}, "percent_of_heat_by_frequency_cm-1": {"0 to 50": 41, "50 to 100": 18, "100 to 150": 15, "150 to 200": 15, "200 to 250": 4, "250 to 300": 3, "over 300": 4}, "percent_of_heat_by_branch": {"1": 10, "2": 10, "3": 6, "4": 11, "5": 3, "6": 2, "7 to 144": 58}, "modes_that_carry_the_most_heat": [{"branch": 4, "at": "q = (0, 1/3, 0)", "equivalent_wavevectors": 2, "frequency_cm-1": 26, "speed_km_per_s": 5.0, "lifetime_ps": 21, "percent_of_heat": 8.8}, {"branch": 3, "at": "q = (0, 1/3, 1/7)", "equivalent_wavevectors": 4, "frequency_cm-1": 29, "speed_km_per_s": 2.8, "lifetime_ps": 9.4, "percent_of_heat": 4.1}, {"branch": 2, "at": "q = (0, 1/3, 0)", "equivalent_wavevectors": 2, "frequency_cm-1": 18, "speed_km_per_s": 3.6, "lifetime_ps": 13, "percent_of_heat": 2.8}, {"branch": 1, "at": "q = (1/5, 1/3, 0)", "equivalent_wavevectors": 4, "frequency_cm-1": 29, "speed_km_per_s": 2.5, "lifetime_ps": 5.8, "percent_of_heat": 2.6}, {"branch": 2, "at": "q = (0, 0, 1/7)", "equivalent_wavevectors": 2, "frequency_cm-1": 30, "speed_km_per_s": 3.5, "lifetime_ps": 5.2, "percent_of_heat": 2.1}, {"branch": 2, "at": "q = (1/5, 0, 0)", "equivalent_wavevectors": 2, "frequency_cm-1": 24, "speed_km_per_s": 2.3, "lifetime_ps": 8.5, "percent_of_heat": 2.0}, {"branch": 2, "at": "q = (1/5, 1/3, 0)", "equivalent_wavevectors": 4, "frequency_cm-1": 30, "speed_km_per_s": 2.8, "lifetime_ps": 2.8, "percent_of_heat": 1.5}, {"branch": 1, "at": "q = (0, 0, 1/7)", "equivalent_wavevectors": 2, "frequency_cm-1": 18, "speed_km_per_s": 1.9, "lifetime_ps": 12, "percent_of_heat": 1.4}], "heat_capacity_weighted_anharmonic_linewidth_percent_of_frequency": 5.7, "that_linewidth_without_four_phonon_scattering_percent": 2.9, "cubic_forces_at_classical_thermal_displacements_percent_of_harmonic": 24, "four_phonon_percent_of_heat_carrying_phonons_scattering": 23, "tunnelling_percent_of_conductivity": 43}, "ground_state": {"method": "r²SCAN", "program": "dft", "energy_above_hull_meV_per_atom": 8, "magnetic_order": "antiferromagnetic"}, "notes_on_the_results": {"notes": ["The conductivity would be 24% higher without four-phonon scattering, and unchanged in the relaxation-time approximation.", "Our own correction for the longest sound waves, which phono3py's mesh samples poorly, gives 5% of the conductivity.", "The grains' walls are taken to scatter every phonon. The conductivity in grains includes 0.37 W/(m K) of tunnelling, which was calculated again with the walls' scattering added to the modes' widths. The values by axis within one grain include tunnelling.", "Tunnelling isn't calculated again for the mean values without four-phonon scattering and with one isotope of each element, but is held at 0.37 W/(m K).", "By the fitted force constants, the lowest optical mode at Γ is 26 cm⁻¹, moving the atoms mostly along a, with 47% of its kinetic energy on S, 38% on Cr (16% on Cr4 and 15% on Cr1) and 15% on Ba; and the lowest mode of the waves that double the cell, at q = (0, 1/2, 0), is 15 cm⁻¹, moving the atoms mostly along a, with 40% of its kinetic energy on S, 36% on Cr (10% on Cr4) and 24% on Ba. Under 40 cm⁻¹ the fit can be off by tens of cm⁻¹, and can hide a weak instability. A mode can be low because its atoms are heavy, so these shares needn't show which atom is held most loosely.", "At 600 K its phonons are strongly damped. Heat then also shifts their frequencies, which is left out, and can change the value by a third or more.", "A separate calculation of its harmonic spectrum, by frozen waves, found no imaginary mode at its own wavevectors.", "The remaining notes are on the crystal's structure and ground state.", "Without a U, the gap in r²SCAN of a compound with moments on an open d shell can be several times too narrow."]}, "run_times": {"this_property": ["Drawing of randomly displaced supercells: 15 s on 4 vCPUs (AMD EPYC).", "r²SCAN single point, 30 runs (spin-polarised): from 2.1 min (288 atoms, 2 k-points) to 14 min (384 atoms, 2 k-points) on 16 vCPUs, summing to 3.6 h.", "r²SCAN single point, 10 runs (480 atoms, 2 k-points, spin-polarised): 7.5 to 17 min each on 32 vCPUs (Intel Xeon), summing to 1.7 h.", "PBEsol+U single point, 3 runs (96 atoms, spin-polarised): from 23 s (6 k-points) to 2.8 min (48 k-points) on 16 vCPUs, summing to 5.1 min.", "PBEsol+U relaxation (96 atoms, 12 k-points, spin-polarised, 6 steps): 3.9 min on 16 vCPUs (Intel Xeon).", "PBEsol+U single point with band energies, 2 runs (96 atoms, 24 k-points, spin-polarised): 2.9 min (bands at 11 k-points) and 4.2 min (bands at 28 k-points) on 16 vCPUs (Intel Xeon).", "PBEsol+U DFPT permittivity and Born charges with their ground state (96 atoms, 24 k-points, further k-points of its own for the field's response, spin-polarised): 52 min on 16 vCPUs (Intel Xeon).", "phono3py and FourPhonon, phonon Boltzmann transport with three-phonon scattering and randomly sampled four-phonon processes, after a fit of force constants to given forces (48 atoms, 105 three-phonon q-points): 26 min on 16 vCPUs (AMD EPYC).", "Together these used 138 vCPU-hours."]}}